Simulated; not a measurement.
{"material": "amorphous SiO₂/largely crystalline HfO₂ with an oxide layer of 75% Ti and 25% Sn", "family": "dipole layers between amorphous silica and largely crystalline hafnia", "design": {"dopant": "Sn", "codopant": "Ti", "share": 75}, "added_cations_1e14_per_cm2": {"Sn": 1.81, "Ti": 5.44}, "method": "Learned potentials made this structure. NEP89 quenched the two films, and PET-MAD relaxed them, and then, with every mass set to 25 u, melted the middle of the stack at 5000 K, held it at 3200 K for 4.5 ps, cooled it to 1400 K in 9 ps and then to 100 K, and relaxed it. r²SCAN at 500 eV (PAW, Γ point, dipole correction) then relaxed it for up to 12 steps, towards 0.12 eV/Å. Atoms tagged 0 stayed where the potentials put them, and those tagged 2 moved as one body. The undoped stacks' and crystalline oxides' values were calculated beforehand in the DFT code, with the same PAW files. A threshold shift is the vacuum step of a blank, which is the same stack with a layer of HfO₂, less this stack's.", "check_against_measurements": "This method missed its check: for six elements, differences between mean shifts were 0.32 V off, where 0.25 was allowed and predicting no change gives 0.44. That supports a large change's direction, and not its size. The other quantities are unchecked. No measured shift was compared for Sn. Measured with Ti alone, in other stacks: about +0.25 V for 1 nm of its oxide (Maeng et al., Applied Physics Letters 96, 082905, 2010).", "limits": "There is no silicon channel, gate metal or fixed charge, and the layer was put at the interface by hand. The potentials have no explicit long-range electrostatics. PET-MAD's energies favour large dipoles more than r²SCAN's do, so it probably exaggerates differences between layers. The slab's free faces can set its gap. The melt's height is fixed by an assumed volume for each oxide, which the added thickness mostly repeats.", "note": "This is one small glass. Its step scatters from glass to glass by 0.6 to 1.2 V, depending on the layer, so only the mean of many is a prediction. A state's shares are as the DFT code divides it among the atoms, and another division would give other shares.", "zero_of_the_shifts": "The blank only adds HfO₂ to HfO₂, which should shift nothing, yet its vacuum step lies 0.26 ± 0.05 V from that of the stack with no layer, for an unknown cause. So the zero of these shifts is unsure by about that much, and those from the blank were mostly more negative than the measured ones. This layer's mean shift is negative from the blank and positive from the stack with no layer, so the calculation doesn't show which way it moves a threshold.", "threshold_shift_of_all_cells_V": {"mean": -0.15, "standard_error": 0.065, "cells": 123, "mean_from_the_stack_with_no_layer": 0.126}, "r2SCAN": {"vacuum_step_hafnia_less_silica_eV": -1.238, "slab_gap_eV": 2.946, "highest_filled_state_shares": {"Si": 0.0, "O": 0.95, "Hf": 0.05, "Sn": 0.0, "Ti": 0.0}, "lowest_empty_state_shares": {"Si": 0.02, "O": 0.35, "Hf": 0.03, "Sn": 0.15, "Ti": 0.45}, "threshold_shift_V": 0.276, "largest_force_left_eV_per_angstrom": 0.061, "dopants": {"Sn": {"effective_coordination_number": 4.47, "oxygen_bond_angstrom": 1.989, "share_of_its_oxygens_on_Si": 0.38, "share_of_its_oxygens_on_Hf": 0.38}, "Ti": {"effective_coordination_number": 4.42, "oxygen_bond_angstrom": 1.874, "share_of_its_oxygens_on_Si": 0.35, "share_of_its_oxygens_on_Hf": 0.4}}, "Si_O_Si_bridges": 43, "oxygens_on_one_Si": 10, "O_O_bonds": 0}, "structure_from_the_learned_potentials": {"cell_angstrom": [10.5, 10.5, 29.0], "elements": "Si O Si O O Si Si O Si O O O O Si O Si O O O O Si O Si O O Si Si Si O O O O Si O O Si O O O Si O O O Si O Si O O O O O O O Si Si O O O O O O O Si Si Si O Si O O Si O O Hf Hf Hf Hf Hf O O O Hf Hf O Hf Hf O O O O O O Hf O O O O O O Hf Hf O Hf O O O O O O Hf O O O Hf O Hf O Hf Hf O O O O O Hf O Hf O O O O O Hf Hf O Hf Hf O O O O O O O O O O Sn Ti Ti O Ti O O O O O Sn O O Ti O Ti O Ti O O O O", "tags": "111100101001000000000101111000010101001010100010101100110001111111110011222122222111221121121212111112121112121222121121221212121221122121112122111111111111111111111111", "positions_angstrom": [[7.887, 5.163, 8.797], [3.371, 1.814, 12.06], [0.466, 0.287, 12.085], [3.596, 9.336, 14.728], [0.617, 8.298, 5.696], [5.634, 7.336, 8.377], [3.171, 3.386, 12.368], [6.863, 6.361, 8.826], [9.137, 8.455, 11.208], [8.092, 10.269, 7.773], [0.619, 5.64, 5.832], [4.871, 8.01, 9.628], [3.835, 1.949, 5.206], [0.667, 4.243, 6.662], [4.625, 6.351, 7.551], [8.202, 0.136, 6.178], [4.425, 3.103, 7.448], [7.179, 9.641, 5.366], [0.771, 4.534, 8.26], [8.822, 2.155, 8.407], [4.677, 1.736, 8.286], [4.529, 3.881, 13.092], [8.435, 2.931, 7.04], [2.239, 8.71, 9.499], [6.334, 6.281, 17.999], [2.029, 5.978, 11.442], [4.23, 0.816, 11.116], [1.352, 7.004, 6.292], [7.817, 1.752, 6.055], [5.42, 7.312, 5.205], [9.778, 3.491, 6.34], [9.984, 8.621, 9.799], [3.579, 0.453, 5.849], [1.974, 3.486, 13.509], [2.006, 3.444, 6.229], [3.516, 8.412, 10.416], [9.753, 10.49, 5.698], [1.272, 7.04, 7.926], [3.164, 7.137, 11.358], [5.799, 8.831, 5.771], [3.741, 9.783, 11.248], [2.869, 7.014, 5.744], [1.579, 0.1, 13.296], [7.788, 0.97, 8.821], [6.238, 1.427, 8.61], [0.658, 9.84, 6.194], [7.857, 4.639, 10.348], [2.009, 0.063, 5.639], [9.293, 5.952, 8.547], [0.725, 9.852, 7.803], [8.114, 0.746, 10.366], [7.584, 9.009, 11.326], [3.978, 0.544, 7.427], [3.627, 3.347, 6.052], [0.402, 6.327, 14.202], [0.937, 0.192, 10.498], [5.976, 8.555, 7.364], [4.214, 4.76, 5.453], [7.401, 4.099, 7.563], [2.706, 4.494, 11.27], [8.913, 6.852, 11.4], [3.984, 1.599, 9.724], [8.297, 5.381, 11.757], [0.392, 5.99, 8.814], [7.29, 0.097, 11.601], [7.879, 0.511, 13.03], [0.826, 9.493, 9.383], [7.096, 5.622, 12.89], [4.566, 9.791, 5.288], [4.319, 6.324, 5.948], [9.995, 9.44, 12.216], [0.889, 6.127, 10.32], [6.832, 4.363, 22.264], [9.419, 2.609, 23.362], [4.169, 9.612, 23.355], [2.077, 4.225, 18.381], [9.421, 9.609, 23.36], [8.272, 0.863, 23.788], [5.423, 6.11, 21.779], [2.701, 6.112, 21.975], [1.585, 4.362, 22.266], [5.256, 6.218, 19.664], [8.613, 0.38, 15.992], [9.968, 1.59, 16.943], [9.418, 6.108, 23.362], [5.463, 4.365, 23.738], [9.414, 8.072, 19.559], [1.123, 4.543, 20.11], [0.212, 7.864, 23.728], [3.531, 2.863, 18.792], [4.141, 0.548, 16.915], [1.585, 7.863, 22.258], [1.372, 7.764, 20.145], [8.271, 4.362, 23.79], [4.168, 8.054, 19.572], [0.212, 4.358, 23.736], [9.355, 4.344, 12.404], [10.471, 1.803, 12.349], [2.576, 7.561, 18.426], [2.507, 0.97, 18.316], [1.523, 0.718, 20.116], [6.834, 7.857, 22.26], [1.094, 6.178, 18.082], [2.698, 2.614, 21.978], [4.156, 0.592, 19.543], [1.146, 2.456, 17.909], [1.832, 9.454, 18.221], [0.174, 2.604, 21.78], [5.342, 2.385, 19.602], [7.953, 6.108, 21.968], [6.642, 7.837, 20.166], [5.42, 2.62, 21.779], [6.836, 0.862, 22.26], [2.698, 9.613, 21.967], [0.296, 9.669, 19.628], [5.461, 0.864, 23.727], [5.289, 9.376, 16.141], [5.495, 9.648, 19.702], [8.272, 7.855, 23.788], [6.62, 0.854, 20.122], [7.948, 2.614, 21.974], [3.022, 7.866, 23.785], [6.1, 2.638, 17.695], [4.169, 2.614, 23.365], [3.551, 5.656, 18.847], [1.583, 0.862, 22.261], [6.341, 9.182, 17.883], [3.022, 0.861, 23.786], [3.791, 7.793, 16.745], [0.171, 9.613, 21.774], [5.463, 7.863, 23.731], [7.846, 7.662, 18.378], [7.39, 4.388, 17.693], [3.021, 4.366, 23.795], [4.17, 6.113, 23.364], [10.416, 6.188, 19.702], [5.421, 9.608, 21.772], [3.537, 2.078, 15.008], [8.712, 7.817, 16.673], [6.262, 4.3, 19.828], [0.178, 6.108, 21.781], [3.893, 5.942, 14.493], [0.212, 0.857, 23.734], [7.945, 9.61, 21.978], [6.265, 8.103, 14.954], [9.513, 2.379, 14.787], [7.938, 7.114, 15.05], [3.185, 4.108, 14.999], [7.898, 1.261, 14.663], [7.339, 5.284, 15.687], [2.516, 0.448, 14.804], [0.089, 4.841, 14.692], [5.79, 0.69, 11.52], [9.532, 7.159, 13.955], [6.705, 2.738, 14.776], [1.285, 6.241, 12.837], [6.052, 4.555, 14.234], [6.086, 0.521, 15.321], [4.874, 3.989, 15.842], [3.159, 7.486, 15.051], [2.219, 4.448, 16.355], [5.187, 2.02, 16.042], [8.679, 5.666, 18.761], [10.394, 3.325, 13.504], [1.348, 0.656, 16.111], [9.784, 0.318, 18.439], [8.858, 3.163, 17.468], [1.398, 7.218, 15.181]]}, "structure_after_r2SCAN": {"cell_angstrom": [10.5, 10.5, 29.0], "elements": "Si O Si O O Si Si O Si O O O O Si O Si O O O O Si O Si O O Si Si Si O O O O Si O O Si O O O Si O O O Si O Si O O O O O O O Si Si O O O O O O O Si Si Si O Si O O Si O O Hf Hf Hf Hf Hf O O O Hf Hf O Hf Hf O O O O O O Hf O O O O O O Hf Hf O Hf O O O O O O Hf O O O Hf O Hf O Hf Hf O O O O O Hf O Hf O O O O O Hf Hf O Hf Hf O O O O O O O O O O Sn Ti Ti O Ti O O O O O Sn O O Ti O Ti O Ti O O O O", "tags": "111100101001000000000101111000010101001010100010101100110001111111110011222122222111221121121212111112121112121222121121221212121221122121112122111111111111111111111111", "positions_angstrom": [[7.876, 5.152, 8.81], [3.375, 1.722, 12.053], [0.526, 0.07, 12.134], [3.604, 8.953, 14.743], [0.617, 8.298, 5.696], [5.634, 7.336, 8.377], [3.167, 3.281, 12.398], [6.863, 6.361, 8.826], [9.164, 8.311, 11.173], [8.092, 10.269, 7.773], [0.619, 5.64, 5.832], [4.889, 7.978, 9.651], [3.835, 1.949, 5.206], [0.667, 4.243, 6.662], [4.625, 6.351, 7.551], [8.202, 0.136, 6.178], [4.425, 3.103, 7.448], [7.179, 9.641, 5.366], [0.771, 4.534, 8.26], [8.822, 2.155, 8.407], [4.677, 1.736, 8.286], [4.564, 3.75, 13.074], [8.435, 2.931, 7.04], [2.284, 8.645, 9.449], [6.204, 5.734, 18.057], [2.024, 5.916, 11.494], [4.227, 0.742, 11.096], [1.352, 7.004, 6.292], [7.817, 1.752, 6.055], [5.42, 7.312, 5.205], [9.778, 3.491, 6.34], [10.036, 8.484, 9.774], [3.579, 0.453, 5.849], [1.995, 3.306, 13.554], [2.006, 3.444, 6.229], [3.517, 8.346, 10.422], [9.753, 10.49, 5.698], [1.272, 7.04, 7.926], [3.154, 7.077, 11.368], [5.799, 8.831, 5.771], [3.708, 9.722, 11.247], [2.869, 7.014, 5.744], [1.63, -0.155, 13.349], [7.788, 0.97, 8.821], [6.238, 1.427, 8.61], [0.658, 9.84, 6.194], [7.809, 4.578, 10.349], [2.009, 0.063, 5.639], [9.294, 5.927, 8.595], [0.725, 9.852, 7.803], [8.124, 0.714, 10.358], [7.622, 8.894, 11.174], [3.978, 0.544, 7.427], [3.627, 3.347, 6.052], [0.359, 6.131, 14.245], [0.964, 0.045, 10.536], [5.976, 8.555, 7.364], [4.214, 4.76, 5.453], [7.401, 4.099, 7.563], [2.692, 4.428, 11.346], [8.903, 6.722, 11.436], [3.99, 1.568, 9.724], [8.34, 5.226, 11.769], [0.401, 5.984, 8.834], [7.292, -0.042, 11.518], [7.863, 0.253, 12.98], [0.854, 9.404, 9.365], [7.194, 5.326, 13.013], [4.566, 9.791, 5.288], [4.319, 6.324, 5.948], [10.03, 9.238, 12.221], [0.909, 6.076, 10.347], [6.673, 3.802, 22.337], [9.26, 2.049, 23.436], [4.01, 9.051, 23.428], [1.972, 3.687, 18.481], [9.262, 9.048, 23.433], [8.114, 0.302, 23.861], [5.264, 5.55, 21.852], [2.542, 5.551, 22.048], [1.426, 3.802, 22.339], [5.138, 5.662, 19.734], [8.858, -0.087, 15.786], [9.881, 1.05, 17.095], [9.26, 5.548, 23.435], [5.304, 3.804, 23.812], [9.293, 7.516, 19.602], [0.991, 3.999, 20.19], [0.054, 7.304, 23.802], [3.391, 2.311, 18.941], [4.022, 0.119, 16.824], [1.427, 7.302, 22.332], [1.251, 7.219, 20.208], [8.112, 3.802, 23.863], [4.043, 7.493, 19.659], [0.053, 3.797, 23.809], [9.45, 4.185, 12.314], [10.526, 1.577, 12.422], [2.469, 7.033, 18.485], [2.382, 0.432, 18.352], [1.409, 0.154, 20.171], [6.676, 7.297, 22.333], [0.988, 5.637, 18.156], [2.539, 2.054, 22.052], [4.077, -0.005, 19.449], [1.001, 1.939, 18.057], [1.685, 8.918, 18.277], [0.015, 2.044, 21.853], [5.224, 1.828, 19.66], [7.794, 5.548, 22.042], [6.529, 7.268, 20.228], [5.261, 2.06, 21.852], [6.677, 0.302, 22.334], [2.539, 9.052, 22.04], [0.179, 9.111, 19.696], [5.303, 0.303, 23.8], [5.266, 8.938, 16.173], [5.391, 9.072, 19.772], [8.113, 7.294, 23.861], [6.477, 0.294, 20.203], [7.789, 2.053, 22.047], [2.863, 7.305, 23.859], [5.934, 2.147, 17.747], [4.01, 2.053, 23.438], [3.445, 5.124, 18.888], [1.424, 0.301, 22.334], [6.238, 8.644, 17.948], [2.863, 0.3, 23.859], [3.68, 7.44, 16.831], [0.012, 9.053, 21.848], [5.304, 7.302, 23.804], [7.728, 7.107, 18.421], [7.254, 3.874, 17.745], [2.863, 3.805, 23.869], [4.012, 5.552, 23.438], [10.3, 5.644, 19.764], [5.262, 9.047, 21.845], [3.551, 1.708, 14.958], [8.595, 7.286, 16.726], [6.14, 3.746, 19.906], [0.019, 5.547, 21.855], [3.617, 5.597, 14.65], [0.053, 0.297, 23.807], [7.786, 9.049, 22.051], [6.208, 7.646, 15.007], [9.313, 2.232, 14.692], [7.881, 6.646, 15.047], [3.152, 3.777, 15.097], [7.943, 0.894, 14.646], [7.333, 4.803, 15.729], [2.544, 0.085, 14.912], [0.082, 4.623, 14.69], [5.794, 0.559, 11.462], [9.467, 6.915, 13.981], [6.554, 2.236, 14.682], [1.302, 6.193, 12.908], [6.118, 4.099, 14.248], [6.209, 0.086, 15.531], [4.894, 3.61, 15.862], [3.0, 7.185, 15.144], [2.141, 3.846, 16.457], [5.15, 1.582, 16.044], [8.57, 5.105, 18.794], [10.355, 3.117, 13.508], [1.352, 0.255, 16.228], [9.626, -0.232, 18.524], [8.653, 2.563, 17.468], [1.235, 6.999, 15.345]]}, "run_times": ["melt and quench of 2 cells with the learned potential PET-MAD, 64 runs (168 atoms): 2,200 to 5,316 s each on 4 vCPUs (AMD EPYC, Intel Xeon).", "r²SCAN relaxation, 128 runs (168 atoms): 105 to 1,274 s each on 16 vCPUs (AMD EPYC, Intel Xeon).", "HSE06 single point, 4 runs (168 atoms): 670 to 1,073 s each on 16 vCPUs (AMD EPYC, Intel Xeon)."]}